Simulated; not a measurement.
{"formula": "Ca3ZnO4", "space_group": "Pmn2_1", "property": "Seebeck coefficient against doping and temperature", "of": {"carriers": "holes"}, "method": {"name": "Boltzmann equation at a constant relaxation time, on HSE06's bands with spin–orbit coupling, as our own script fitted them to its levels and r²SCAN's", "program": "The DFT code and BoltzTraP2 26.3.1", "known_error": "In our only tests with gaps over 1 eV in r²SCAN, on three oxides and TiCoSb, whose gaps reach 2.2 eV, it fell short of all 14 measured coefficients, typically by a third."}, "notes": ["BoltzTraP2 interpolated the bands from 134 k-points that symmetry leaves distinct, and misses further points near the edges by about 1 meV.", "Each mass is that of one parabolic band with as many holes and the same conductivity or Seebeck coefficient.", "While one sign of carrier conducts, the coefficient depends on how the relaxation time changes with energy, and not on its length. The second set of values has scattering in proportion to the density of states, which in doped crystals missed measurements by more, nearly always falling short, and sometimes had the wrong sign.", "Doping only moves the Fermi level in the static crystal's bands, which is crude at 10²¹ per cm³. Phonon drag and polarons are left out, and whether the crystal can be so doped or so heated isn't calculated.", "The remaining notes are on the crystal's structure and ground state.", "The gap in r²SCAN is typically 20 to 30% too narrow, by our tests."], "caution": "Some of these results are doubtful; see the notes after them.", "structure": {"cell": {"a": 7.629, "b": 6.614, "c": 4.788}, "sites": [["Ca", "2a", 0, 0.145, 0], ["Ca", "4b", 0.2483, 0.3285, 0.5002], ["Zn", "2a", 0, 0.8238, 0.4704], ["O", "2a", 0, 0.1318, 0.5076], ["O", "2a", 0, 0.819, 0.0384], ["O", "4b", 0.2354, 0.6782, 0.5083]], "relaxed_in": "r²SCAN", "starting_structure": "a calculated one from the Alexandria database"}, "values": {"net_doping_per_cm3": [1e+18, 1e+19, 1e+20, 1e+21], "seebeck_coefficient_microvolt_per_K": {"300 K": [751, 552, 354, 152], "600 K": [786, 588, 389, 185], "900 K": [803, 604, 405, 202]}, "seebeck_coefficient_with_scattering_by_density_of_states_microvolt_per_K": {"300 K": [776, 578, 380, 186], "600 K": [812, 614, 415, 209], "900 K": [818, 619, 420, 214]}, "seebeck_coefficient_by_axis_microvolt_per_K": {"a": {"300 K": [686, 488, 288, 78], "600 K": [729, 530, 332, 131], "900 K": [780, 581, 384, 194]}, "b": {"300 K": [731, 532, 332, 113], "600 K": [827, 630, 433, 255], "900 K": [936, 739, 542, 353]}, "c": {"300 K": [753, 555, 356, 154], "600 K": [787, 589, 390, 186], "900 K": [802, 604, 405, 201]}}, "conductivity_over_relaxation_time_1e18_per_ohm_m_s": {"300 K": [0.013, 0.13, 1.3, 13], "600 K": [0.012, 0.12, 1.2, 12], "900 K": [0.012, 0.12, 1.2, 11]}, "conductivity_over_relaxation_time_by_axis_1e18_per_ohm_m_s": {"a": {"300 K": [0.0015, 0.015, 0.14, 1.0], "600 K": [0.00084, 0.0084, 0.082, 0.65], "900 K": [0.00064, 0.0064, 0.064, 0.55]}, "b": {"300 K": [0.0001, 0.001, 0.01, 0.094], "600 K": [9.3e-05, 0.00093, 0.0093, 0.091], "900 K": [0.00014, 0.0014, 0.014, 0.15]}, "c": {"300 K": [0.037, 0.37, 3.7, 37], "600 K": [0.036, 0.36, 3.6, 35], "900 K": [0.034, 0.34, 3.4, 33]}}, "fermi_level_below_the_valence_band_top_eV": {"300 K": [-0.17, -0.12, -0.05, 0.02], "600 K": [-0.38, -0.26, -0.14, -0.01], "900 K": [-0.6, -0.42, -0.24, -0.04]}, "conductivity_mass_in_electron_masses": {"300 K": [2.2, 2.2, 2.2, 2.2], "600 K": [2.3, 2.3, 2.3, 2.3], "900 K": [2.4, 2.4, 2.4, 2.5]}, "seebeck_mass_in_electron_masses": {"300 K": [7.3, 7.3, 7.2, 6.2], "600 K": [4.8, 4.8, 4.8, 4.2], "900 K": [3.7, 3.6, 3.6, 3.3]}, "highest_power_factor_over_relaxation_time_1e10_W_per_m_K2_s": {"300 K": 30, "600 K": 41, "900 K": 46}, "doping_at_that_power_factor_per_cm3": {"300 K": 7e+20, "600 K": 1e+21, "900 K": 1e+21}, "seebeck_coefficient_at_that_power_factor_microvolt_per_K": {"300 K": 179, "600 K": 188, "900 K": 202}, "gap_of_these_bands_eV": 3.97}, "ground_state": {"method": "r²SCAN", "program": "dft", "energy_above_hull_meV_per_atom": 122, "magnetic_order": "none"}, "notes_on_the_results": {"notes": ["The bands are r²SCAN's, corrected by a fit to HSE06's own levels at 39 k-points. Near the edges the fit misses a point that is left out of it by about 1 meV, on average.", "The bands have a gap of 3.97 eV, against a gap of 2.93 eV in r²SCAN with spin–orbit coupling.", "Within 0.3 eV of their top, the valence bands have maxima at the zone-boundary point k = (0.5, 0.5, 0.5) (one valley, shared by 2 bands) and at Γ (one valley, 0.20 eV lower). Here k is in the reciprocal axes of the conventional cell. Valleys with a barrier of under 15 meV between them count as one.", "The values without an axis are for grains of all orientations side by side. It can conduct under 5% as well along a and along b as it does at best, so the coefficient there is of little use.", "The highest power factor is sought among the dopings of 10¹⁷ to 10²¹ per cm³ that give the coefficient the carriers' own sign, and leave the Fermi level within 0.5 eV of the gap. At 900 K it is still rising at one of those limits.", "The remaining notes are on the crystal's structure and ground state.", "Another structure of this formula, one built by analogy with a form of Ca₃CdO₄, in space group Cmmm, lies 36 meV per atom below the crystal."]}, "run_times": {"this_property": ["r²SCAN+SOC single point with band energies, 4 runs (16 atoms, 54 k-points): from 19 s (bands at 9 k-points) to 61 s (bands at 39 k-points) on 16 vCPUs (Intel Xeon), summing to 2.9 min.", "Gaussian-process model of a hybrid's correction to the bands, 3 runs: 1 to 2 s each on 4 vCPUs (Intel Xeon), summing to 5 s.", "HSE06+SOC single point with band energies, 2 runs (16 atoms, 16 k-points, light settings): 4.9 min (bands at 18 k-points) and 5.1 min (bands at 12 k-points) on 16 vCPUs (Intel Xeon).", "BoltzTraP2, band interpolation and Boltzmann transport (16 atoms, 30 bands, 134 irreducible k-points): 8 s on 4 vCPUs (Intel Xeon).", "BoltzTraP2, band interpolation and search for valleys (16 atoms, 30 bands, 134 irreducible k-points): 3 s on 4 vCPUs (Intel Xeon).", "Together these used 3.5 vCPU-hours."]}}